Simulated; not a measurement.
{"series": "Knocking atoms off bare Al(110), then modified (added F: 8 in the cell, or 8.9 per nm²), along the normal", "what_changes": "the kicked atoms", "about": "These values are gathered from the members' own records, and the series may have further members that aren't given here. A pair of members is compared in the methods that have both. The methods disagree on it if two put it in opposite orders, each by more than any stated margin, and it's otherwise too close to tell if one is within that margin. Signs are counted likewise. A percentage is null where the mean size is within the margin. Agreement between methods doesn't show that they're right.", "quantities": [{"quantity": "the least kick that takes it off, in eV", "methods_and_checks": ["Molecular dynamics in r²SCAN in VASP, on few k-points, with each threshold found to within 3%. Where surfaces are compared, each has one site, chosen for its few bonds to the host, and beside a foreign atom if any is. It needn't be the easiest site. A group's atoms all get the same velocity, and the threshold for a recoil of just one of them could be quite different. A sample was searched again in other functionals. Three thresholds in r²SCAN were checked against electron-beam damage. A threshold's largest part is the energy to free an atom, which was checked by 24 elements' cohesive energies, without zero-point or spin–orbit terms. In r²SCAN those are a mean of 0.36 eV (6%) off, and the differences between elements 0.51 eV (25%), of which 94% have the right sign. The three thresholds meet the marks that were set beforehand, but those differences miss theirs, of 20%, so a comparison between elemental solids is rough."], "members": [{"member": "AlF from atom 40, with 8 bonds to Al", "note": "It probably has to squeeze past another atom. After a weaker kick it comes back while moving fast sideways, and might then bounce off.", "r²SCAN": 5.88}, {"member": "AlF from atom 41, with 5 bonds to Al and F", "r²SCAN": 11.4}, {"member": "F from atom 65, with 1 bond to Al", "r²SCAN": 8.36}]}, {"quantity": "the frozen removal energy, in eV", "methods_and_checks": ["In VASP, on few k-points. The energy to take the kicked atoms far away with every atom frozen, theirs and the slab's, as single points on the r²SCAN structure. The slab and the free atoms are each neutral, and each the lowest that a few starting spins led to. The other methods start from r²SCAN's electronic states, and only rVV10 has long-range dispersion. Nothing relaxes, so it's more than a desorption energy. It can't be measured."], "members": [{"member": "AlF from atom 40, with 8 bonds to Al", "r²SCAN": 4.57, "r²SCAN+rVV10": 4.77, "PBEsol": 4.34, "RPBE": 3.42}, {"member": "AlF from atom 41, with 5 bonds to Al and F", "r²SCAN": 8.36, "r²SCAN+rVV10": 8.53, "PBEsol": 7.8, "RPBE": 6.74}, {"member": "F from atom 65, with 1 bond to Al", "r²SCAN": 7.12, "r²SCAN+rVV10": 7.14, "PBEsol": 7.32, "RPBE": 6.82}], "agreement": {"margin": 0.1, "all methods": {"on_each_member's_sign": {"agree": 3, "disagree": 0}, "on_each_pair's_order": {"agree": 2, "disagree": 0, "too_close_to_tell": 1}}, "r²SCAN+rVV10 against r²SCAN": {"on_each_member's_sign": {"agree": 3, "disagree": 0}, "on_each_pair's_order": {"agree": 3, "disagree": 0}, "mean_difference": 0.13, "mean_absolute_difference_as_percent_of_the_mean_size": 1.9, "mean_absolute_difference_in_changes_between_members_as_percent_of_their_mean_size": 4.7}, "PBEsol against r²SCAN": {"on_each_member's_sign": {"agree": 3, "disagree": 0}, "on_each_pair's_order": {"agree": 3, "disagree": 0}, "mean_difference": -0.197, "mean_absolute_difference_as_percent_of_the_mean_size": 4.9, "mean_absolute_difference_in_changes_between_members_as_percent_of_their_mean_size": 20.1}, "RPBE against r²SCAN": {"on_each_member's_sign": {"agree": 3, "disagree": 0}, "on_each_pair's_order": {"agree": 2, "disagree": 0, "too_close_to_tell": 1}, "mean_difference": -1.02, "mean_absolute_difference_as_percent_of_the_mean_size": 15.3, "mean_absolute_difference_in_changes_between_members_as_percent_of_their_mean_size": 34.8}}}]}